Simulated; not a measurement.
{"formula": "HfTa5C5", "space_group": "C2/m", "property": "relaxed structure and formation energy", "method": {"name": "r²SCAN", "program": "dft", "known_error": "On alloys and other crystals with few anions or none in our tests, it missed measured formation enthalpies by 0.05 eV per atom and volumes by 1.5% on average. Its competing phases and elements may have used any of our builds. Put on one zero, their energies agreed within 0.13 meV per atom in nine of ten, but about one magnetic run in fifty ended in another state."}, "notes": ["A learned potential took the relaxation's first steps, and DFT finished it. No distortion of lower symmetry was looked for, except any that an order of spins or orbitals brings, so the crystal may be unstable against one.", "The values with spin–orbit coupling rest on a further run, with no atom moved. All the others leave it out.", "The hull is built from a list of measured and predicted phases of these elements, in the same method. Most of those were relaxed by a learned potential and then loosely by DFT, which in a few left the potential's cell as it was.", "In our tests the cohesive energies of 22 transition metals missed by 0.4 eV per atom on average, and a compound carries its elements' errors in proportion.", "The states at the Fermi level are averaged over about 0.1 eV.", "A label such as Ta1 counts that element's sites, in the structure's order.", "The formation energy is relative to hcp Hf, bcc Ta and graphite.", "Our list of phases has no other structure of this formula, so none was compared."], "structure": {"cell": {"a": 9.957, "b": 4.504, "c": 6.282, "beta": 108.58}, "sites": [["Hf", "2a", 0, 0, 0], ["Ta", "2c", 0, 0, 0.5], ["Ta", "4i", 0.3286, 0, 0.6682], ["Ta", "4i", 0.3301, 0, 0.1634], ["C", "2b", 0, 0.5, 0], ["C", "4i", 0.1679, 0, 0.3379], ["C", "4i", 0.1707, 0, 0.8327]], "relaxed_in": "r²SCAN", "before_relaxation": {"source": "a calculated one from the Alexandria database", "space_group": "C2/m", "cell": {"a": 9.997, "b": 4.523, "c": 6.306, "beta": 108.49}, "sites": [["Hf", "2a", 0, 0, 0], ["Ta", "2c", 0, 0, 0.5], ["Ta", "4i", 0.3281, 0, 0.6683], ["Ta", "4i", 0.3301, 0, 0.1624], ["C", "2b", 0, 0.5, 0], ["C", "4i", 0.1678, 0, 0.338], ["C", "4i", 0.1705, 0, 0.8323]]}}, "values": {"formation_energy_eV_per_atom": -0.762, "energy_above_hull_meV_per_atom": 32, "cohesive_energy_eV_per_atom": 8.42, "band_gap_eV": 0.0, "states_at_fermi_level_per_eV_per_atom": 0.28, "unenhanced_sommerfeld_coefficient_mJ_per_K2_per_mol_of_atoms": 0.66, "density_g_per_cm3": 14.22, "volume_Å3_per_atom": 12.14, "magnetic_order": "none", "formation_energy_with_spin_orbit_eV_per_atom": -0.763, "band_gap_with_spin_orbit_eV": 0.0, "states_at_fermi_level_with_spin_orbit_per_eV_per_atom": 0.27, "dimensions_of_bonding": 3, "is_polar": false, "nearest_neighbours_Å": {"Ta–C": 2.14, "Hf–C": 2.24}, "neighbours": {"Hf": "6 C (2 at 2.24, 2 at 2.25 and 2 at 2.27 Å) and 12 Ta at 3.12 to 3.18 Å [HfC₆ octahedron]", "Ta1": "4 C (2 at 2.22 and 2 at 2.23 Å), 10 Ta (2 at 3.10, 4 at 3.18 and 4 at 3.20 Å) and 2 Hf at 3.14 Å", "Ta2": "5 C at 2.14 to 2.25 Å, 10 Ta at 3.10 to 3.22 Å and 2 Hf at 3.17 Å", "Ta3": "5 C at 2.18 to 2.25 Å, 9 Ta at 3.11 to 3.22 Å and 3 Hf (1 at 3.12 and 2 at 3.18 Å)", "C1": "4 Ta (2 at 2.23 and 2 at 2.24 Å) and 2 Hf at 2.25 Å", "C2 and C3": "5 Ta at 2.14 to 2.25 Å and 1 Hf at 2.24 to 2.27 Å"}, "lowest_mixture_of_other_formulas": [{"formula": "Ta4C3", "space_group": "R-3m", "share_of_atoms": 0.636, "formation_energy_eV_per_atom": -0.715, "structure_is_from": "our own calculations"}, {"formula": "HfTaC2", "space_group": "R-3m", "share_of_atoms": 0.364, "formation_energy_eV_per_atom": -0.931, "structure_is_from": "the Materials Project"}], "energy_above_that_mixture_meV_per_atom": 32}, "notes_on_the_results": {"notes": ["Through its 6 C, Hf shares edges with 12 Ta, and corners with 2 Hf (Hf–C–Hf 180°) and 4 Ta. Through its 4 C, Ta1 shares edges with 2 Hf and 2 Ta, and corners with 12 Ta (Ta–C–Ta 90 to 178°). Through its 5 C, Ta2 shares edges with 2 Hf and 6 Ta, and corners with 2 Hf and 7 Ta (Ta–C–Ta 91 to 180°). Through its 5 C, Ta3 shares edges with 3 Hf and 5 Ta, and corners with 9 Ta (Ta–C–Ta 90 to 180°).", "The relaxed crystal is itself among the listed phases, one from Alexandria.", "No lower state came from starting with parallel spins."]}, "run_times": {"relaxation_and_ground_state": ["The learned potential PET-MAD, first guess at the structure, which DFT may not use (11 atoms): 11 s on 4 vCPUs (AMD EPYC).", "r²SCAN single point, 2 runs (11 atoms): 10 s (72 k-points, spin-polarised) and 13 s (240 k-points, light settings) on 4 vCPUs (AMD EPYC).", "r²SCAN single point, 3 runs (11 atoms): from 8 s (240 k-points, spin-polarised, light settings) to 9 s (672 k-points) on 16 vCPUs (AMD EPYC), summing to 25 s.", "r²SCAN relaxation (11 atoms, 288 k-points, 6 steps): 13 s on 16 vCPUs (AMD EPYC).", "r²SCAN single point with band energies (11 atoms, 384 k-points, bands at 463 k-points): 15 s on 16 vCPUs (AMD EPYC).", "r²SCAN single point with density of states (11 atoms, 135 k-points, 1,080-point k-mesh for the density of states): 7 s on 16 vCPUs (AMD EPYC).", "r²SCAN+SOC single point with density of states (11 atoms, 135 k-points, 1,080-point k-mesh for the density of states): 25 s on 16 vCPUs (AMD EPYC).", "Together these used 25 vCPU-minutes."]}}